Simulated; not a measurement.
{"series": "Rh(EtCp)* → Rh(cyclo[C(CHCH3)CHCHCHCH])* + H* (EtCp is ethylcyclopentadienyl, C7H9) on Rh(111)", "what_changes": "the layer that covers the face", "about": "These values are gathered from the members' own records, and the series may have further members that aren't given here. A pair of members is compared in the methods that have both. The methods disagree on it if two put it in opposite orders, each by more than any stated margin, and it's otherwise too close to tell if one is within that margin. Signs are counted likewise. A percentage is null where the mean size is within the margin. Agreement between methods doesn't show that they're right.", "quantities": [{"quantity": "the top above the reactants, in eV", "methods_and_checks": ["Plane-wave PAW DFT. rev-vdW-DF2 made the structures and vibrations, from starts that learned potentials proposed, and r²SCAN+rVV10, optB88-vdW and RPBE are single points on those structures. optB88-vdW is close kin to rev-vdW-DF2, so their agreement shows little. RPBE has no dispersion, so it binds large fragments too weakly, to the slab and to each other. A star marks what is adsorbed. Energies are electronic, with no zero-point energy unless they say so. PET-MAD ran with D3 dispersion. A covered cell keeps its whole layer, and no barrier to getting through that is counted. Against 15 barriers of small molecules on Ru, Rh, Ir and NiAl, derived from measurements (three are those of functionals that match molecular beams, one of them RPBE), the mean absolute error was 0.41 eV (46% of the mean size) in rev-vdW-DF2, 0.50 (55%) in r²SCAN+rVV10, 0.35 (39%) in optB88-vdW and 0.16 (18%) in RPBE. On average rev-vdW-DF2 put the 7 from the gas 0.56 eV (77%) too low, the 5 splittings on the surface 0.29 eV (31%) too low and the 3 recombinations 0.28 eV (22%) too high. In rev-vdW-DF2, 29 differences between them of over 0.2 eV (0.87 on average) were 58% off, and 86% had the right sign. So rev-vdW-DF2 missed our pass mark (0.2 eV and 25%, with differences under 50% off and 85% right in sign). RPBE met it. Trends between faces are barely tested. No measured case had a halogen, a precursor or a large ligand, or was on Mo or a silicide. That check is of clean faces. Among spectators only two values were checked, water's binding among O on Ru and CO's barrier to burning among O on Rh (with 0.44 of a layer, against the measured 0.5), and the mean absolute error was 0.18 eV (20% of the mean size) in rev-vdW-DF2, 0.33 (37%) in r²SCAN+rVV10, 0.18 (21%) in optB88-vdW and 0.27 (30%) in RPBE. These are too few for a pass."], "members": [{"member": "none", "rev-vdW-DF2": 0.82, "r²SCAN+rVV10": 0.79, "optB88-vdW": 0.92, "RPBE": 1.18}, {"member": "I*, 3 in the cell, or 3.0 a nm²", "rev-vdW-DF2": 0.86, "r²SCAN+rVV10": 0.84, "optB88-vdW": 0.99, "RPBE": 1.23}, {"member": "N*, 4 in the cell, or 4.0 a nm²", "rev-vdW-DF2": 1.03, "r²SCAN+rVV10": 0.99, "optB88-vdW": 1.13, "RPBE": 1.42}], "agreement": {"margin": 0.05, "all methods but RPBE": {"on_each_member's_sign": {"agree": 3, "disagree": 0}, "on_each_pair's_order": {"agree": 2, "disagree": 0, "too_close_to_tell": 1}}, "all methods": {"on_each_member's_sign": {"agree": 3, "disagree": 0}, "on_each_pair's_order": {"agree": 2, "disagree": 0, "too_close_to_tell": 1}}, "r²SCAN+rVV10 against rev-vdW-DF2": {"on_each_member's_sign": {"agree": 3, "disagree": 0}, "on_each_pair's_order": {"agree": 2, "disagree": 0, "too_close_to_tell": 1}, "mean_difference": -0.03, "mean_absolute_difference_as_percent_of_the_mean_size": 3.3, "mean_absolute_difference_in_changes_between_members_as_percent_of_their_mean_size": 9.5}, "optB88-vdW against rev-vdW-DF2": {"on_each_member's_sign": {"agree": 3, "disagree": 0}, "on_each_pair's_order": {"agree": 2, "disagree": 0, "too_close_to_tell": 1}, "mean_difference": 0.11, "mean_absolute_difference_as_percent_of_the_mean_size": 12.2, "mean_absolute_difference_in_changes_between_members_as_percent_of_their_mean_size": 14.3}, "RPBE against rev-vdW-DF2": {"on_each_member's_sign": {"agree": 3, "disagree": 0}, "on_each_pair's_order": {"agree": 2, "disagree": 0, "too_close_to_tell": 1}, "mean_difference": 0.373, "mean_absolute_difference_as_percent_of_the_mean_size": 41.3, "mean_absolute_difference_in_changes_between_members_as_percent_of_their_mean_size": 14.3}}}]}